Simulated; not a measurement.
{"molecule": "Ru(NH2)(hfac)(CO)2", "what": "How amidodicarbonyl(hexafluoroacetylacetonato)ruthenium ionises, takes up an electron and breaks into ions, in the gas", "formula": "C7H3F6NO4Ru", "ligands": {"NH2": "amido", "hfac": "hexafluoroacetylacetonato", "CO": "carbonyl"}, "about": "Each species is calculated as one molecule in vacuum, in its lowest form found. Molecules are chosen to fill series, and some have never been made.", "method": {"program": "PySCF 2.15.1, with density fitting. Our own code converges most of its orbitals, by direct minimisation, moves the atoms, and does some of its sums in a faster order.", "structures": "Relaxed in ωB97X-D3(BJ) and def2-TZVP (def2-SVP on C and H past 12 atoms), with core potentials beyond Kr, and with diffuse s and p functions for an anion. Differences of its forces gave the harmonic vibrations. Hirshfeld's charges and spins rest on spherical, spin-restricted Hartree–Fock atoms in their ground configurations, with fractional fillings.", "search": "A neutral's shapes, conformers and spins were searched with the learned potential OrbMol-v2, and then with DFT. Each ion was relaxed in its likely spins, first in def2-SVP, from the neutral's structure, from forms that the potential proposed and, with up to 8 atoms, from stretched and bent ones. It's the lowest form that any start reached, even if its bonds changed. Other isomers weren't searched for, and may lie lower.", "energies": "Differences of single points on those structures, with all electrons and scalar relativity (X2C), in x2c-TZVPPall with diffuse s, p and d functions (on H, x2c-TZVPall with a diffuse s). Each electronic state is the lowest found in ωB97X-D3(BJ), and the other methods start from it. Open shells are unrestricted, and so is a singlet where that was found to lower it. The main method is ωB97M-V, whose VV10 term is added after convergence, and B2GP-PLYP is a double hybrid. Each species has the spin that is lowest in ωB97M-V, unless all three other functionals put another lower. PBE0, and r²SCAN more so, tend to spread a hole or an extra electron too widely, which makes such ions too stable. An anion counts only if it holds its electron, in ωB97M-V and at its own structure, since the energy of one that doesn't depends on the basis.", "shared_terms": "Every method's value includes the same spin–orbit shift, from two-component X2C with Boettger's screening, in a split-valence basis, with 30% exact and 70% non-collinear Slater exchange, whose spin part is scaled where a transition metal's spin would otherwise change. In tests that scaling itself lowered a state by up to 0.14 eV (2% of an ionisation energy), and which states had it isn't recorded. The shift can also miss much of a degenerate level's lowering, which matters most in small radicals of heavy metals. Adiabatic values and thresholds are for 0 K, with the same unscaled zero-point energies. Vertical ones have none. An affinity is positive where the anion lies below the neutral.", "neutrals_whose_search_was_refined_in_PBE0-D3(BJ)_in_dft": ["Ru(NH2)(hfac)(CO)2", "Ru(hfac)(CO)2", "NH2", "hfac", "CO"]}, "checks_against_measurements": ["On 24 measured vertical ionisation energies of transition metals' compounds (d⁰ and d¹⁰ halides and oxides, metallocenes and two carbonyls), ωB97M-V is off by a mean of 0.22 eV (2.3%), which passes the limit of 5% that was set beforehand, as do its trends. It had no case like this one, so this counts as unchecked.", "On 23 measured adiabatic ionisation energies of transition metals' compounds (small oxides, carbonyls, Cp compounds and three monofluorides), ωB97M-V is off by a mean of 0.22 eV (2.9%), which passes the limit of 5% that was set beforehand, as do its trends. It had no case like this one, so this counts as unchecked.", "On 36 measured adiabatic electron affinities of transition metals' compounds (mostly oxides and carbonyls, with only two halides), ωB97M-V is off by a mean of 0.20 eV (9.8%), which passes the limit of 12% that was set beforehand, as do its trends. It had no case like this one, so this counts as unchecked.", "On 14 measured vertical detachment energies (two thirds of them of metal halides' closed-shell anions), ωB97M-V is off by a mean of 0.13 eV (2.7%), but that is too few to judge. It gave no value for 1 more. Its mean signed error is -2.0%, and its largest is 0.22 eV. Its differences between related molecules are 17% off, and 5 of the 5 that are clearly not zero have the right sign. The other methods' mean errors are PBE0-D3(BJ) 11.1% on 14, r²SCAN-D4 15.0% on 14, B2GP-PLYP-D3(BJ) 5.4% on 14, CCSD(T) 1.2% on 14.", "On 16 measured thresholds of dissociative ionisation (of halomethanes, three hydrides and three carbonyls), ωB97M-V is off by a mean of 0.25 eV (2.1%), which passes the limit of 3% that was set beforehand, as do its trends. It had no case like this one, so this counts as unchecked.", "Vertical affinities and the other thresholds have no check of their own."], "check_of_the_search": "120 of these molecules, of up to 25 atoms, were drawn at random and calculated again from other starts, with twice the search. Of 63 main-group ones, 59 kept their ionisation energies and adiabatic affinity within 0.05 eV (about 0.5% of an ionisation energy), and in 1 a value changed by over 0.2 eV or only one search found the ion. Of 57 with a transition metal, 54 kept their ionisation energies and adiabatic affinity within 0.05 eV (about 0.5% of an ionisation energy), and in none a value changed by over 0.2 eV or only one search found the ion.", "check_in_a_second_code": "Psi4 1.11 repeated ωB97M-V's single points for 56 small molecules drawn at random, from its own first guess and with no search for the electronic state. Of 99 adiabatic ionisation energies and affinities, 88 agree within 0.02 eV (about 0.2% of an ionisation energy, or 1% of an affinity), and 9 differ by over 0.1 eV. In 8 of those Psi4's total energies are the higher, as they would be if it stopped in a higher state. The median difference is 0.3 meV. ", "doubts": ["Some of these results are doubtful; see the notes after them."], "ionisation": {"vertical_ionisation_energy": {"eV": {"ωB97M-V": 8.62, "PBE0-D3(BJ)": 8.5, "r²SCAN-D4": 8.39, "B2GP-PLYP-D3(BJ)": 8.89}, "agreement": "They agree on its sign, and span 0.50 eV (6% of ωB97M-V's).", "of_which_eV": {"spin–orbit": 0.0}}, "adiabatic_ionisation_energy": {"eV": {"ωB97M-V": 7.93, "PBE0-D3(BJ)": 7.89, "r²SCAN-D4": 7.94, "B2GP-PLYP-D3(BJ)": 8.18}, "agreement": "They agree on its sign, and span 0.29 eV (4% of ωB97M-V's).", "of_which_eV": {"zero-point": -0.02, "spin–orbit": 0.0}}, "the_ion's_relaxation_from_the_neutral's_structure_in_ωB97M-V_eV": -0.67, "the_orbital_that_is_emptied_in_ωB97M-V": {"percent_on": {"Ru 4d": 40, "N 2p": 31, "O 2p": 13, "C 2p": 10}, "rms_radius_Å": 1.9, "without_that_electron_it_is_a": "doublet"}}, "attachment": {"vertical_electron_affinity": {"eV": {"ωB97M-V": 1.26, "PBE0-D3(BJ)": 1.44, "r²SCAN-D4": 1.53, "B2GP-PLYP-D3(BJ)": 1.23}, "agreement": "They agree on its sign, and span 0.30 eV (24% of ωB97M-V's).", "of_which_eV": {"spin–orbit": 0.0}}, "adiabatic_electron_affinity": {"eV": {"ωB97M-V": 2.02, "PBE0-D3(BJ)": 2.0, "r²SCAN-D4": 2.04, "B2GP-PLYP-D3(BJ)": 2.08}, "agreement": "They agree on its sign, and span 0.08 eV (4% of ωB97M-V's).", "of_which_eV": {"zero-point": 0.11, "spin–orbit": 0.0}}, "anion's_vertical_detachment_energy": {"eV": {"ωB97M-V": 3.31, "PBE0-D3(BJ)": 3.28, "r²SCAN-D4": 3.2, "B2GP-PLYP-D3(BJ)": 3.6}, "agreement": "They agree on its sign, and span 0.40 eV (12% of ωB97M-V's).", "of_which_eV": {"spin–orbit": -0.01}}, "the_ion's_relaxation_from_the_neutral's_structure_in_ωB97M-V_eV": -0.65, "the_extra_electron's_orbital_in_the_relaxed_anion_in_ωB97M-V": {"percent_on": {"Ru 4d": 50, "N 2p": 33, "O 2p": 6, "Ru 5s": 5}, "rms_radius_Å": 1.7, "note": "One of the two states is a broken-symmetry singlet, which can make this orbital too local.", "without_that_electron_it_is_a": "singlet"}}, "breaking": {"a_threshold_is": "The least energy that an electron has to bring, for two parts at rest in their lowest forms. An ion can appear later than that, since no barrier or rate of breaking is calculated, and attachment happens only at the molecule's resonances, which aren't calculated either. A negative threshold means that the step gives out energy. To break a bond into neutrals or an ion pair, an electron usually has to excite the molecule first, which can take several eV more than the energy given. Only the breaks that are listed were calculated, and another, such as one within a ligand or the loss of H2 or HX, may need less.", "breaks": [{"parts": [{"species": "Ru(hfac)(CO)2", "name": "dicarbonyl(hexafluoroacetylacetonato)ruthenium", "spins": {"Ru(hfac)(CO)2": "doublet", "Ru(hfac)(CO)2⁺": "singlet", "Ru(hfac)(CO)2⁻": "singlet"}, "in_ωB97M-V_eV": {"adiabatic ionisation energy": 8.36, "adiabatic electron affinity": 2.41}}, {"species": "NH2", "name": "amino radical", "spins": {"NH2": "doublet", "NH2⁺": "triplet", "NH2⁻": "singlet"}, "in_ωB97M-V_eV": {"adiabatic ionisation energy": 11.11, "adiabatic electron affinity": 0.67}}], "thresholds": [{"bond dissociation energy at 0 K": "Ru(NH2)(hfac)(CO)2 → Ru(hfac)(CO)2 + NH2", "eV": {"ωB97M-V": 2.12, "PBE0-D3(BJ)": 2.12, "r²SCAN-D4": 2.23, "B2GP-PLYP-D3(BJ)": 2.24}, "agreement": "They agree on its sign, and span 0.12 eV (6% of ωB97M-V's).", "of_which_eV": {"zero-point": -0.22, "spin–orbit": 0.0}}, {"dissociative ionisation": "e⁻ + Ru(NH2)(hfac)(CO)2 → Ru(hfac)(CO)2⁺ + NH2 + 2 e⁻", "eV": {"ωB97M-V": 10.49, "PBE0-D3(BJ)": 10.57, "r²SCAN-D4": 10.68, "B2GP-PLYP-D3(BJ)": 10.87}, "agreement": "They agree on its sign, and span 0.38 eV (4% of ωB97M-V's).", "of_which_eV": {"zero-point": -0.2, "spin–orbit": -0.01}, "dissociation_energy_of_Ru(NH2)(hfac)(CO)2⁺_into_these_in_ωB97M-V_eV": 2.56}, {"dissociative ionisation": "e⁻ + Ru(NH2)(hfac)(CO)2 → Ru(hfac)(CO)2 + NH2⁺ + 2 e⁻", "eV": {"ωB97M-V": 13.23, "PBE0-D3(BJ)": 13.21, "r²SCAN-D4": 13.31, "B2GP-PLYP-D3(BJ)": 13.32}, "agreement": "They agree on its sign, and span 0.11 eV (1% of ωB97M-V's).", "of_which_eV": {"zero-point": -0.28, "spin–orbit": 0.0}, "dissociation_energy_of_Ru(NH2)(hfac)(CO)2⁺_into_these_in_ωB97M-V_eV": 5.3}, {"dissociative attachment": "e⁻ + Ru(NH2)(hfac)(CO)2 → Ru(hfac)(CO)2⁻ + NH2", "eV": {"ωB97M-V": -0.28, "PBE0-D3(BJ)": -0.43, "r²SCAN-D4": -0.51, "B2GP-PLYP-D3(BJ)": -0.85}, "agreement": "They agree on its sign, and span 0.57 eV (204% of ωB97M-V's).", "of_which_eV": {"zero-point": -0.25, "spin–orbit": 0.01}, "dissociation_energy_of_Ru(NH2)(hfac)(CO)2⁻_into_these_in_ωB97M-V_eV": 1.74}, {"dissociative attachment": "e⁻ + Ru(NH2)(hfac)(CO)2 → Ru(hfac)(CO)2 + NH2⁻", "eV": {"ωB97M-V": 1.45, "PBE0-D3(BJ)": 1.57, "r²SCAN-D4": 1.69, "B2GP-PLYP-D3(BJ)": 1.59}, "agreement": "They agree on its sign, and span 0.24 eV (17% of ωB97M-V's).", "of_which_eV": {"zero-point": -0.23, "spin–orbit": 0.0}, "dissociation_energy_of_Ru(NH2)(hfac)(CO)2⁻_into_these_in_ωB97M-V_eV": 3.48}, {"ion pair": "e⁻ + Ru(NH2)(hfac)(CO)2 → Ru(hfac)(CO)2⁺ + NH2⁻ + e⁻", "eV": {"ωB97M-V": 9.82, "PBE0-D3(BJ)": 10.03, "r²SCAN-D4": 10.15, "B2GP-PLYP-D3(BJ)": 10.23}, "agreement": "They agree on its sign, and span 0.41 eV (4% of ωB97M-V's).", "of_which_eV": {"zero-point": -0.21, "spin–orbit": -0.01}}]}, {"parts": [{"species": "Ru(NH2)(CO)2", "name": "amidodicarbonylruthenium", "spins": {"Ru(NH2)(CO)2": "doublet", "Ru(NH2)(CO)2⁺": "singlet", "Ru(NH2)(CO)2⁻": "singlet"}, "in_ωB97M-V_eV": {"adiabatic ionisation energy": 7.83, "adiabatic electron affinity": 1.85}}, {"species": "hfac", "name": "the neutral radical of the hexafluoroacetylacetonato ligand", "spins": {"hfac": "doublet", "hfac⁺": "singlet", "hfac⁻": "singlet"}, "in_ωB97M-V_eV": {"adiabatic ionisation energy, to hfac⁺ (rearranged)": 9.98, "adiabatic electron affinity": 4.0}, "notes": ["hfac⁺ has 1 new C–O contact at a bonding distance (1.57 Å).", "In the search's def2-SVP, the lowest form with the neutral's bonds is a triplet 0.9 eV higher, which may not be a minimum.", "In ωB97M-V the form found of hfac⁺ lies 0.07 eV above CF3C(O)CHCO and CF3⁺, so it's at best metastable, and a loose complex of those would be lower."]}], "thresholds": [{"bond dissociation energy at 0 K": "Ru(NH2)(hfac)(CO)2 → Ru(NH2)(CO)2 + hfac", "eV": {"ωB97M-V": 3.6, "PBE0-D3(BJ)": 3.54, "r²SCAN-D4": 3.7, "B2GP-PLYP-D3(BJ)": 3.85}, "agreement": "They agree on its sign, and span 0.31 eV (9% of ωB97M-V's).", "of_which_eV": {"zero-point": -0.16, "spin–orbit": 0.0}}, {"dissociative ionisation": "e⁻ + Ru(NH2)(hfac)(CO)2 → Ru(NH2)(CO)2⁺ + hfac + 2 e⁻", "eV": {"ωB97M-V": 11.43, "PBE0-D3(BJ)": 11.54, "r²SCAN-D4": 11.73, "B2GP-PLYP-D3(BJ)": 11.88}, "agreement": "They agree on its sign, and span 0.45 eV (4% of ωB97M-V's).", "of_which_eV": {"zero-point": -0.13, "spin–orbit": 0.0}, "dissociation_energy_of_Ru(NH2)(hfac)(CO)2⁺_into_these_in_ωB97M-V_eV": 3.5}, {"dissociative ionisation": "e⁻ + Ru(NH2)(hfac)(CO)2 → Ru(NH2)(CO)2 + hfac⁺ (rearranged) + 2 e⁻", "eV": {"ωB97M-V": 13.58, "PBE0-D3(BJ)": 13.58, "r²SCAN-D4": 13.77, "B2GP-PLYP-D3(BJ)": 13.82}, "agreement": "They agree on its sign, and span 0.24 eV (2% of ωB97M-V's).", "of_which_eV": {"zero-point": -0.13, "spin–orbit": 0.0}, "dissociation_energy_of_Ru(NH2)(hfac)(CO)2⁺_into_these_in_ωB97M-V_eV": 5.65}, {"dissociative attachment": "e⁻ + Ru(NH2)(hfac)(CO)2 → Ru(NH2)(CO)2⁻ + hfac", "eV": {"ωB97M-V": 1.75, "PBE0-D3(BJ)": 1.62, "r²SCAN-D4": 1.69, "B2GP-PLYP-D3(BJ)": 1.39}, "agreement": "They agree on its sign, and span 0.36 eV (21% of ωB97M-V's).", "of_which_eV": {"zero-point": -0.2, "spin–orbit": 0.01}, "dissociation_energy_of_Ru(NH2)(hfac)(CO)2⁻_into_these_in_ωB97M-V_eV": 3.77}, {"dissociative attachment": "e⁻ + Ru(NH2)(hfac)(CO)2 → Ru(NH2)(CO)2 + hfac⁻", "eV": {"ωB97M-V": -0.4, "PBE0-D3(BJ)": -0.45, "r²SCAN-D4": -0.32, "B2GP-PLYP-D3(BJ)": -0.32}, "agreement": "They agree on its sign, and span 0.13 eV (32% of ωB97M-V's).", "of_which_eV": {"zero-point": -0.15, "spin–orbit": 0.0}, "dissociation_energy_of_Ru(NH2)(hfac)(CO)2⁻_into_these_in_ωB97M-V_eV": 1.62}, {"ion pair": "e⁻ + Ru(NH2)(hfac)(CO)2 → Ru(NH2)(CO)2⁺ + hfac⁻ + e⁻", "eV": {"ωB97M-V": 7.42, "PBE0-D3(BJ)": 7.55, "r²SCAN-D4": 7.71, "B2GP-PLYP-D3(BJ)": 7.71}, "agreement": "They agree on its sign, and span 0.29 eV (4% of ωB97M-V's).", "of_which_eV": {"zero-point": -0.12, "spin–orbit": 0.0}}]}, {"parts": [{"species": "Ru(NH2)(hfac)(CO)", "name": "amido(carbonyl)(hexafluoroacetylacetonato)ruthenium", "spins": {"Ru(NH2)(hfac)(CO)": "triplet", "Ru(NH2)(hfac)(CO)⁺": "doublet", "Ru(NH2)(hfac)(CO)⁻": "doublet"}, "in_ωB97M-V_eV": {"adiabatic ionisation energy": 8.04, "adiabatic electron affinity": 2.3}}, {"species": "CO", "name": "carbon monoxide", "spins": {"CO": "singlet", "CO⁺": "doublet"}, "in_ωB97M-V_eV": {"adiabatic ionisation energy": 14.21}, "notes": ["No form of CO⁻ was found that holds its electron and lies less than 1 eV above CO, in ωB97X-D3(BJ) and without zero-point energy."]}], "thresholds": [{"bond dissociation energy at 0 K": "Ru(NH2)(hfac)(CO)2 → Ru(NH2)(hfac)(CO) + CO", "eV": {"ωB97M-V": 1.32, "PBE0-D3(BJ)": 1.58, "r²SCAN-D4": 1.81, "B2GP-PLYP-D3(BJ)": 1.76}, "agreement": "They agree on its sign, and span 0.49 eV (37% of ωB97M-V's).", "of_which_eV": {"zero-point": -0.13, "spin–orbit": -0.01}}, {"dissociative ionisation": "e⁻ + Ru(NH2)(hfac)(CO)2 → Ru(NH2)(hfac)(CO)⁺ + CO + 2 e⁻", "eV": {"ωB97M-V": 9.35, "PBE0-D3(BJ)": 9.64, "r²SCAN-D4": 9.8, "B2GP-PLYP-D3(BJ)": 9.79}, "agreement": "They agree on its sign, and span 0.45 eV (5% of ωB97M-V's).", "of_which_eV": {"zero-point": -0.09, "spin–orbit": -0.01}, "dissociation_energy_of_Ru(NH2)(hfac)(CO)2⁺_into_these_in_ωB97M-V_eV": 1.43}, {"dissociative ionisation": "e⁻ + Ru(NH2)(hfac)(CO)2 → Ru(NH2)(hfac)(CO) + CO⁺ + 2 e⁻", "eV": {"ωB97M-V": 15.53, "PBE0-D3(BJ)": 15.56, "r²SCAN-D4": 15.64, "B2GP-PLYP-D3(BJ)": 15.78}, "agreement": "They agree on its sign, and span 0.25 eV (2% of ωB97M-V's).", "of_which_eV": {"zero-point": -0.12, "spin–orbit": -0.01}, "dissociation_energy_of_Ru(NH2)(hfac)(CO)2⁺_into_these_in_ωB97M-V_eV": 7.61}, {"dissociative attachment": "e⁻ + Ru(NH2)(hfac)(CO)2 → Ru(NH2)(hfac)(CO)⁻ + CO", "eV": {"ωB97M-V": -0.98, "PBE0-D3(BJ)": -0.71, "r²SCAN-D4": -0.66, "B2GP-PLYP-D3(BJ)": -0.82}, "agreement": "They agree on its sign, and span 0.32 eV (33% of ωB97M-V's).", "of_which_eV": {"zero-point": -0.19, "spin–orbit": -0.01}, "dissociation_energy_of_Ru(NH2)(hfac)(CO)2⁻_into_these_in_ωB97M-V_eV": 1.05}, {"ion pair": "e⁻ + Ru(NH2)(hfac)(CO)2 → Ru(NH2)(hfac)(CO)⁻ + CO⁺ + e⁻", "eV": {"ωB97M-V": 13.24, "PBE0-D3(BJ)": 13.27, "r²SCAN-D4": 13.17, "B2GP-PLYP-D3(BJ)": 13.2}, "agreement": "They agree on its sign, and span 0.10 eV (1% of ωB97M-V's).", "of_which_eV": {"zero-point": -0.18, "spin–orbit": -0.01}}]}], "notes": ["In ωB97M-V the lowest dissociative ionisation here is e⁻ + Ru(NH2)(hfac)(CO)2 → Ru(NH2)(hfac)(CO)⁺ + CO + 2 e⁻, at 9.35 eV. It's the lowest in the other methods too.", "In ωB97M-V the lowest dissociative attachment here is e⁻ + Ru(NH2)(hfac)(CO)2 → Ru(NH2)(hfac)(CO)⁻ + CO, at -0.98 eV. Another is lower in B2GP-PLYP-D3(BJ)."]}, "structures": [{"species": "Ru(NH2)(hfac)(CO)2", "spin": "singlet", "in_ωB97X-D3(BJ)": {"parts": [{"part": "Ru", "count": 1, "Hirshfeld_charge_e": 0.45}, {"part": "NH2", "count": 1, "distances_Å": {"Ru–N": 1.912}, "Hirshfeld_charge_e": -0.13}, {"part": "hfac", "count": 1, "distances_Å": {"Ru–O": [2.081, 2.119]}, "Hirshfeld_charge_e": -0.32}, {"part": "CO", "count": 1, "distances_Å": {"Ru–C": 1.875}, "Hirshfeld_charge_e": 0.02}, {"part": "CO", "count": 1, "distances_Å": {"Ru–C": 1.834}, "Hirshfeld_charge_e": -0.01}], "angles_degrees": {"C–Ru–C": [90], "C–Ru–N": [92, 114], "C–Ru–O": [92, 94, 175], "N–Ru–O": [84, 153], "O–Ru–O": [88]}, "zero_point_energy_eV": 3.073, "atoms_Å": "Ru 0.000 0.000 0.000; N -0.779 0.775 1.565; H -0.208 1.459 2.052; H -1.756 0.970 1.732; F 2.510 -2.542 -3.170; C 2.954 -2.645 -1.908; F 2.526 -3.812 -1.407; F 4.295 -2.674 -1.943; C 2.403 -1.471 -1.062; O 1.152 -1.462 -1.014; C 3.317 -0.586 -0.463; C 2.931 0.442 0.401; C 4.029 1.289 1.084; F 3.862 2.585 0.777; F 5.268 0.933 0.711; F 3.944 1.160 2.416; O 1.772 0.797 0.746; H 4.379 -0.747 -0.633; C -1.638 -0.746 -0.527; O -2.639 -1.187 -0.848; C -0.007 1.093 -1.473; O -0.061 1.852 -2.327"}}, {"species": "Ru(NH2)(hfac)(CO)2⁺", "spin": "doublet", "⟨S²⟩_in_ωB97M-V": 0.77, "spins_relaxed": ["doublet", "quartet"], "starts_relaxed": {"by the learned potential": 38, "by DFT": 4}, "in_ωB97X-D3(BJ)": {"parts": [{"part": "Ru", "count": 1, "Hirshfeld_charge_e": 0.59, "Hirshfeld_spin": 0.29}, {"part": "NH2", "count": 1, "distances_Å": {"Ru–N": 1.929}, "Hirshfeld_charge_e": 0.17, "Hirshfeld_spin": 0.64}, {"part": "hfac", "count": 1, "distances_Å": {"Ru–O": [2.011, 2.026]}, "Hirshfeld_charge_e": -0.08, "Hirshfeld_spin": 0.06}, {"part": "CO", "count": 1, "distances_Å": {"Ru–C": 1.941}, "Hirshfeld_charge_e": 0.15, "Hirshfeld_spin": -0.01}, {"part": "CO", "count": 1, "distances_Å": {"Ru–C": 1.862}, "Hirshfeld_charge_e": 0.17, "Hirshfeld_spin": 0.01}], "angles_degrees": {"C–Ru–C": [88], "C–Ru–N": [93, 94], "C–Ru–O": [90, 97, 100, 172], "N–Ru–O": [85, 170], "O–Ru–O": [89]}, "zero_point_energy_eV": 3.057, "atoms_Å": "Ru 0.000 0.000 0.000; N -1.283 0.631 1.295; H -0.981 1.336 1.968; H -2.273 0.420 1.388; F 3.180 -0.849 -3.351; C 3.665 -0.934 -2.107; F 3.711 -2.217 -1.744; F 4.899 -0.431 -2.087; C 2.718 -0.163 -1.154; O 1.571 -0.703 -1.069; C 3.170 0.995 -0.514; C 2.378 1.709 0.385; C 2.952 2.948 1.111; F 2.227 4.020 0.776; F 4.225 3.167 0.785; F 2.867 2.762 2.432; O 1.173 1.466 0.720; H 4.188 1.333 -0.699; C -1.038 -1.570 -0.474; O -1.625 -2.491 -0.751; C -0.825 0.908 -1.401; O -1.314 1.474 -2.247"}}, {"species": "Ru(NH2)(hfac)(CO)2⁻", "spin": "doublet", "⟨S²⟩_in_ωB97M-V": 0.76, "spins_relaxed": ["doublet", "quartet"], "starts_relaxed": {"by the learned potential": 34, "by DFT": 4}, "in_ωB97X-D3(BJ)": {"parts": [{"part": "Ru", "count": 1, "Hirshfeld_charge_e": 0.32, "Hirshfeld_spin": 0.89}, {"part": "NH2", "count": 1, "distances_Å": {"Ru–N": 2.028}, "Hirshfeld_charge_e": -0.33, "Hirshfeld_spin": 0.07}, {"part": "hfac", "count": 1, "distances_Å": {"Ru–O": [2.172, 2.418]}, "Hirshfeld_charge_e": -0.6, "Hirshfeld_spin": 0.07}, {"part": "CO", "count": 1, "distances_Å": {"Ru–C": 1.828}, "Hirshfeld_charge_e": -0.19, "Hirshfeld_spin": -0.01}, {"part": "CO", "count": 1, "distances_Å": {"Ru–C": 1.882}, "Hirshfeld_charge_e": -0.21, "Hirshfeld_spin": -0.02}], "angles_degrees": {"C–Ru–C": [91], "C–Ru–N": [93, 166], "C–Ru–O": [92, 97, 101, 176], "N–Ru–O": [84, 95], "O–Ru–O": [82]}, "zero_point_energy_eV": 2.964, "atoms_Å": "Ru 0.000 0.000 0.000; N 0.179 2.018 0.089; H -0.133 2.564 0.882; H 1.069 2.400 -0.214; F 4.969 -1.416 1.901; C 4.165 -0.354 2.147; F 3.641 -0.521 3.364; F 4.966 0.737 2.197; C 3.071 -0.219 1.046; O 1.917 -0.452 1.403; C 3.577 0.127 -0.236; C 2.780 0.264 -1.376; C 3.501 0.592 -2.709; F 3.270 -0.368 -3.626; F 4.843 0.706 -2.592; F 3.053 1.755 -3.219; O 1.542 0.169 -1.520; H 4.650 0.277 -0.335; C -1.351 -0.022 1.232; O -2.197 -0.021 2.023; C -0.370 -1.779 -0.490; O -0.641 -2.852 -0.833"}}], "notes_on_the_results": {"doubts": ["The triplet of Ru(NH2)(CO)2⁺ lies too close to its singlet to be sure of its spin.", "The singlet of Ru(NH2)(hfac)(CO) lies too close to its triplet to be sure of its spin.", "In ωB97M-V, Ru(NH2)(hfac)(CO)2 at the anion's structure is a mixture of spins (⟨S²⟩ is 0.31, against 0.00 for a pure singlet), and no energy is corrected for that."]}, "run_times": ["ωB97X-D3(BJ) relaxations of a neutral species, with its vibrations, and its single points in four functionals and with spin–orbit coupling, and its ions at that structure, its Hartree–Fock orbitals and its dipole in small fields, in PySCF (22 atoms): 2,362 s on 32 vCPUs (AMD EPYC).", "search over the ions' shapes, conformers and spins, with the learned potential OrbMol-v2, 6 runs (3 to 22 atoms): 16 to 167 s each on 4 vCPUs (AMD EPYC).", "ωB97X-D3(BJ) relaxations of a cation, with its vibrations, and its single points in four functionals and with spin–orbit coupling, in PySCF (22 atoms): 4,115 s on 32 vCPUs (AMD EPYC).", "ωB97X-D3(BJ) relaxations of an anion, with its vibrations, and its single points in four functionals and with spin–orbit coupling, in PySCF (22 atoms): 4,775 s on 32 vCPUs (AMD EPYC).", "ωB97X-D3(BJ) relaxations of a neutral species, with its vibrations, and its single points in four functionals and with spin–orbit coupling, and its ions at that structure, its Hartree–Fock orbitals and its dipole in small fields, in PySCF, 3 runs (14 to 20 atoms): 1,378 to 9,023 s each on 16 vCPUs (AMD EPYC).", "ωB97X-D3(BJ) relaxations of a cation, with its vibrations, and its single points in four functionals and with spin–orbit coupling, in PySCF, 3 runs (14 to 20 atoms): 1,197 to 6,262 s each on 16 vCPUs (AMD EPYC).", "ωB97X-D3(BJ) relaxations of an anion, with its vibrations, and its single points in four functionals and with spin–orbit coupling, in PySCF, 3 runs (14 to 20 atoms): 806 to 6,698 s each on 16 vCPUs (AMD EPYC).", "ωB97X-D3(BJ) relaxations of a neutral species, with its vibrations, and its single points in four functionals and with spin–orbit coupling, and its ions at that structure, its Hartree–Fock orbitals and its dipole in small fields, in PySCF, 2 runs (2 to 3 atoms): 21 to 36 s each on 4 vCPUs (AMD EPYC).", "ωB97X-D3(BJ) relaxations of a cation, with its vibrations, and its single points in four functionals and with spin–orbit coupling, in PySCF, 2 runs (2 to 3 atoms): 22 to 26 s each on 4 vCPUs (AMD EPYC).", "ωB97X-D3(BJ) relaxations of an anion, with its vibrations, and its single points in four functionals and with spin–orbit coupling, in PySCF (3 atoms): 26 s on 4 vCPUs (AMD EPYC).", "search over shapes, conformers and spins, with the learned potential OrbMol-v2, 2 runs (8 to 20 atoms): 36 to 220 s each on 4 vCPUs (AMD EPYC).", "ωB97X-D3(BJ) relaxations of a neutral species, with its vibrations, and its single points in four functionals and with spin–orbit coupling, and its ions at that structure, its Hartree–Fock orbitals and its dipole in small fields, in PySCF (8 atoms): 1,104 s on 8 vCPUs (AMD EPYC).", "ωB97X-D3(BJ) relaxations of a cation, with its vibrations, and its single points in four functionals and with spin–orbit coupling, in PySCF (8 atoms): 1,201 s on 8 vCPUs (AMD EPYC).", "ωB97X-D3(BJ) relaxations of an anion, with its vibrations, and its single points in four functionals and with spin–orbit coupling, in PySCF (8 atoms): 711 s on 8 vCPUs (AMD EPYC).", "ωB97X-D3(BJ) relaxations of an anion, in PySCF (2 atoms): 14 s on 4 vCPUs (AMD EPYC).", "a repeat of two charges' ωB97M-V single points, for the orbital between them, in PySCF (22 atoms): 1,026 s on 32 vCPUs (AMD EPYC)."]}